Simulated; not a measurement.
{"material": "HfMo₂ on AlN(000-1)", "family": "contacts to nitride semiconductors", "design": {"semiconductor": "AlN", "face": "(000-1)", "contact": "HfMo2"}, "name": "HfMo₂ on AlN(000-1)", "semiconductor": "AlN", "semiconductor_face": "(000-1)", "contact": "HfMo2", "contact_structure": "relaxed from COD 1522747", "contact_space_group": "Fd-3m", "spin": "none, so any magnetic order is left out", "terminating_element": null, "segregated_element": null, "method": "Periodic cells of alternating semiconductor and contact, each with two interfaces and its own orientation of the contact, which takes the strain. The learned potential PET-MAD chose each cell's endings and arrangement. Our DFT code then relaxed all but the semiconductor's middle in r²SCAN (PAW, 480 eV). A barrier joins r²SCAN's Fermi level to the bulk's HSE06 band edges through the electrostatic potential in that middle, with spin–orbit coupling in the valence edge. It is the named face's, and the interface energy is the mean of that face's and the opposite one's. The interface energy is against the bulk semiconductor and the strained contact, whose strain energy is the learned potential's, at the chemical potentials given, which are in the middle of any range that is left free, and against the pure element for any added atoms. That with no reservoir has each cell at the potentials that favour it least, of those that the two crystals allow. A relaxation has settled once its forces are under 0.12 eV/Å and the next step promises under 0.03 eV, or once they are under 0.35 eV/Å and two steps have gained under 0.03 eV.", "check_against_measurements": {"summary": "This method failed its comparison with measurements on such contacts. Against published electron barriers of 13 contacts on GaN and AlN, it was 1.16 eV off (root mean square), though studies of n-type and p-type layers differ by more than that among themselves. Within one study, the difference between two contacts was 1.00 eV off, which is worse than the 0.42 eV of predicting none. AlGaN₂, BN, most compounds and interface energies are unchecked. That comparison came before the search was made to favour stoichiometric faces, and a rerun of most of its cases was still worse than predicting none. The calculated gaps of GaN and AlN are 3.15 and 5.61 eV, against a measured 3.43 (Liu et al., MRS Proceedings) and 6.02 (Physical Review B 82, 075208, 2010). So these values are this method's, and aren't known to be a real contact's.", "properties": {}}, "notes": ["with one cell, the barrier is that of the arrangement found, and another search could give a different one", "on this polar face the barrier is rough, as the potential's slope in the semiconductor's middle is followed in a straight line to the face", "every interface is clean and at 0 K; the search lets the outer 3 to 4 Å of each crystal mix, which for a reactive metal can take up most or all of the contact, as that may be only 11 Å thick", "the search is short and can miss the lowest arrangement, and the barriers have no image lowering or band bending", "the k-mesh is shifted to leave out the zone's centre, so states at a band's very edge aren't sampled; a negative barrier means that the Fermi level lies in the band, and its size is rough", "VASP supplied the band edges' small steps from the k-mesh to the true extrema, and the spin–orbit shift", "in choosing the cells, any more or less N than a stoichiometric face has was priced at whichever end of the semiconductor's range of chemical potentials favours it least", "the search could add or remove outer atoms, so the element that meets the contact needn't be the one that usually ends this face"], "electron_barrier_eV": 1.32, "hole_barrier_eV": 4.29, "hse06_band_gap_eV": 5.61, "interface_energy_J_per_m2": 1.73, "interface_energy_with_no_reservoir_J_per_m2": 1.85, "values_are": "means over the cells", "cells_without_a_result": 0, "barrier_standard_error_eV": 0.27, "barrier_standard_error_is": "from the 0.27 eV by which such a contact's cells usually scatter", "chemical_potentials_against_the_elements_eV": {"Al": -1.63, "N": -1.63, "Hf": -0.25, "Mo": -0.13}, "cells": [{"contact_face": "(111)", "contact_strains_percent": [0.8, 0.8], "area_angstrom2": 25.1, "formula": "Al27Hf8Mo13N27", "electron_barrier_eV": 1.32, "hole_barrier_eV": 4.29, "interface_energy_J_per_m2": 1.73, "rough_electron_barrier_at_the_opposite_face_eV": 2.87, "k_mesh": [6, 6, 1], "largest_force_eV_per_angstrom": 0.099, "relaxation_settled": true, "thickest_mixed_layer_angstrom": 0.0, "contact_atoms": 21, "contact_atoms_over_3.6_angstrom_from_the_semiconductors": 15, "structure_from_the_learned_potential": {"lattice_angstrom": [[4.659, 2.69, 0.0], [-4.659, 2.69, 0.0], [-1.558, 0.891, 37.623]], "species": ["Mo", "Mo", "Mo", "Hf", "Mo", "Hf", "Al", "Al", "Al", "N", "N", "N", "Al", "Al", "Al", "N", "N", "N", "Al", "Al", "Al", "N", "N", "N", "Al", "Al", "Al", "N", "N", "N", "Al", "Al", "Al", "N", "N", "N", "Al", "Al", "Al", "N", "N", "N", "Al", "Al", "Al", "N", "N", "N", "Al", "Al", "Al", "N", "N", "N", "Al", "Al", "Al", "N", "N", "N", "Hf", "Mo", "Hf", "Mo", "Mo", "Mo", "Hf", "Mo", "Hf", "Mo", "Mo", "Mo", "Hf", "Mo", "Hf"], "cartesian_positions_angstrom": [[1.558, 3.591, -14.735], [-0.753, 4.918, -14.728], [-0.749, 2.255, -14.725], [1.562, 0.897, -13.043], [0.004, 3.588, -12.452], [-1.549, 0.894, -12.33], [-4.573, 2.66, -10.246], [-1.568, 2.777, -10.249], [1.487, 2.631, -10.247], [-1.552, 0.897, -9.784], [0.001, 3.586, -9.639], [1.554, 0.896, -9.585], [-1.553, 0.897, -7.79], [0.0, 3.586, -7.719], [1.554, 0.897, -7.697], [1.564, 2.701, -7.181], [-1.548, 2.674, -7.181], [4.644, 2.693, -7.181], [-1.55, 2.682, -5.26], [-0.007, 0.002, -5.26], [1.559, 2.695, -5.26], [1.553, 0.896, -4.699], [-1.553, 0.896, -4.682], [0.0, 3.586, -4.694], [1.553, 0.897, -2.781], [-1.553, 0.897, -2.781], [0.0, 3.586, -2.781], [-1.553, 2.69, -2.193], [0.0, 0.0, -2.193], [1.553, 2.69, -2.193], [-1.553, 2.69, -0.294], [0.0, 0.0, -0.294], [1.553, 2.69, -0.294], [1.553, 0.897, 0.294], [-1.553, 0.897, 0.294], [0.0, 3.586, 0.294], [1.553, 0.897, 2.193], [-1.553, 0.897, 2.193], [0.0, 3.586, 2.193], [-1.553, 2.69, 2.781], [0.0, 0.0, 2.781], [1.553, 2.69, 2.781], [-1.552, 2.69, 4.662], [0.001, 0.0, 4.662], [1.554, 2.69, 4.662], [1.552, 0.897, 5.291], [-1.552, 0.897, 5.291], [-0.0, 3.585, 5.291], [-1.55, 0.898, 7.159], [-0.001, 3.584, 7.159], [1.55, 0.899, 7.158], [0.001, 5.373, 7.804], [1.559, 2.694, 7.802], [-1.56, 2.693, 7.802], [-1.601, 2.708, 9.654], [1.591, 2.724, 9.655], [0.01, 5.33, 9.658], [0.0, 3.544, 10.342], [-1.519, 0.919, 10.345], [1.516, 0.918, 10.347], [-0.004, 1.795, 11.884], [3.1, 1.797, 12.06], [-3.099, 1.793, 12.588], [1.582, 1.774, 14.279], [3.88, 3.138, 14.291], [-0.748, 3.152, 14.293], [1.573, 4.481, 15.891], [0.022, 1.787, 16.426], [-1.533, 4.48, 16.978], [-1.535, 1.788, 18.591], [-3.864, 3.131, 18.59], [0.794, 3.132, 18.589], [-1.536, 4.482, 20.202], [1.57, 4.48, 20.746], [0.016, 1.791, 21.277]]}, "structure_relaxed_in_r2scan": {"lattice_angstrom": [[4.659, 2.69, 0.0], [-4.659, 2.69, 0.0], [-1.543, 0.887, 37.73]], "species": ["Mo", "Mo", "Mo", "Hf", "Mo", "Hf", "Al", "Al", "Al", "N", "N", "N", "Al", "Al", "Al", "N", "N", "N", "Al", "Al", "Al", "N", "N", "N", "Al", "Al", "Al", "N", "N", "N", "Al", "Al", "Al", "N", "N", "N", "Al", "Al", "Al", "N", "N", "N", "Al", "Al", "Al", "N", "N", "N", "Al", "Al", "Al", "N", "N", "N", "Al", "Al", "Al", "N", "N", "N", "Hf", "Mo", "Hf", "Mo", "Mo", "Mo", "Hf", "Mo", "Hf", "Mo", "Mo", "Mo", "Hf", "Mo", "Hf"], "cartesian_positions_angstrom": [[1.547, 3.586, -14.769], [-0.768, 4.92, -14.767], [-0.765, 2.247, -14.77], [1.551, 0.896, -13.144], [-0.004, 3.584, -12.452], [-1.552, 0.895, -12.344], [-4.56, 2.666, -10.287], [-1.583, 2.788, -10.288], [1.483, 2.617, -10.288], [-1.553, 0.897, -9.78], [-0.0, 3.586, -9.638], [1.553, 0.897, -9.561], [-1.554, 0.897, -7.832], [-0.0, 3.586, -7.752], [1.552, 0.896, -7.712], [1.564, 2.705, -7.165], [-1.545, 2.672, -7.165], [4.639, 2.692, -7.166], [-1.549, 2.681, -5.273], [-0.01, 0.001, -5.273], [1.559, 2.698, -5.273], [1.552, 0.896, -4.684], [-1.553, 0.897, -4.665], [0.0, 3.586, -4.676], [1.553, 0.897, -2.781], [-1.553, 0.897, -2.781], [0.0, 3.586, -2.781], [-1.553, 2.69, -2.193], [0.0, 0.0, -2.193], [1.553, 2.69, -2.193], [-1.553, 2.69, -0.294], [0.0, 0.0, -0.294], [1.553, 2.69, -0.294], [1.553, 0.897, 0.294], [-1.553, 0.897, 0.294], [0.0, 3.586, 0.294], [1.553, 0.897, 2.193], [-1.553, 0.897, 2.193], [0.0, 3.586, 2.193], [-1.553, 2.69, 2.781], [0.0, 0.0, 2.781], [1.553, 2.69, 2.781], [-1.555, 2.69, 4.676], [0.001, -0.002, 4.676], [1.554, 2.692, 4.676], [1.552, 0.9, 5.276], [-1.549, 0.896, 5.276], [-0.002, 3.584, 5.276], [-1.548, 0.898, 7.169], [-0.001, 3.582, 7.169], [1.55, 0.9, 7.17], [0.005, 5.372, 7.763], [1.557, 2.698, 7.763], [-1.561, 2.689, 7.763], [-1.606, 2.687, 9.653], [1.578, 2.738, 9.653], [0.029, 5.335, 9.654], [-0.032, 3.546, 10.266], [-1.502, 0.889, 10.266], [1.535, 0.945, 10.264], [0.006, 1.794, 11.908], [3.1, 1.794, 11.971], [-3.102, 1.786, 12.828], [1.588, 1.781, 14.34], [3.882, 3.119, 14.346], [-0.77, 3.15, 14.348], [1.568, 4.475, 15.956], [0.016, 1.786, 16.52], [-1.534, 4.474, 17.029], [-1.535, 1.784, 18.66], [-3.864, 3.129, 18.658], [0.793, 3.129, 18.658], [-1.537, 4.473, 20.278], [1.573, 4.473, 20.798], [0.021, 1.782, 21.371]]}}], "notes_on_the_results": {"notes": ["the search could add or remove atoms at the chemical potentials given, as if from a reservoir, and the interface energy includes what that gained; had the two crystals been their only source, with pure elements left over, the same cells would give 1.85 J/m², or less if those elements reacted in turn"]}, "run_times": ["structure search with the learned potential PET-MAD (75 atoms): 410 s on 16 vCPUs (AMD EPYC).", "r²SCAN relaxation in our DFT code (75 atoms): 131 s on 16 vCPUs (AMD EPYC).", "r²SCAN single point in our DFT code (75 atoms): 195 s on 16 vCPUs (AMD EPYC)."]}